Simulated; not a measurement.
{"formula": "GdAlO3", "space_group": "Pnma", "property": "the electronic and static permittivities, Born charges and optical vibrations at Γ", "method": {"name": "the dielectric response, starting from the crystal as relaxed in HSE06", "program": "our DFT code", "run_in": "HSE06", "as_run": ["Our DFT code calculated the response to a field and the vibrations at Γ by perturbation theory in HSE06, for the relaxed crystal, in its magnetic order. The force constants come from a coarser k-mesh than usual, on which soft polar vibrations come out too soft."], "by_quantity": ["birefringence: HSE06, of the electrons alone, at long wavelengths; in size", "refractive index: HSE06, of the electrons alone, at long wavelengths"], "in_general": "Perturbation theory gives the electronic permittivity and, except in most magnets, the Born charges. Where it can't take the ground state's functional, another stands in. Harmonic vibrations give the ions' part. Against measurements, r²SCAN's electronic permittivity was typically 5% off (HSE06's 2%), at worst 31% high or 66% low, and the top frequency 3%. Across 120 crystals, r²SCAN's static permittivity was typically 4% off below 20, and 21% above. Our DFT code gives the electrons' response and force constants. A repeat uses VASP. Our own scripts take slopes where runs give only forces or Berry phases, impose symmetry and sum rules, find the modes, and apply Gonze and Lee's formulas."}, "notes": ["Our DFT code calculated the response to a field and the vibrations at Γ by perturbation theory in HSE06, for the relaxed crystal, in its magnetic order. The force constants come from a coarser k-mesh than usual, on which soft polar vibrations come out too soft."], "values": {"electronic_permittivity": 3.91, "static_permittivity": 18.7, "refractive_index": 1.978, "birefringence": 0.027, "lowest_optical_vibration_at_Γ_in_cm⁻¹": 96, "highest_vibration_at_Γ_without_the_longitudinal_shift_in_cm⁻¹": 747, "highest_vibration_at_Γ_with_the_longitudinal_shift_in_cm⁻¹": 748}, "structure": {"cell": {"a": 5.313, "b": 7.436, "c": 5.237}, "sites": [["Gd", "4c", 0.0423, 0.25, 0.4904], ["Al", "4a", 0, 0, 0], ["O", "4c", 0.4837, 0.25, 0.5751], ["O", "8d", 0.2134, 0.5399, 0.7139]], "relaxed_in": "HSE06", "starting_structure": "a measured one from the Crystallography Open Database"}, "notes_on_the_results": {"notes": ["Electronic permittivity ε∞, with the ions held: 3.91 along a, 3.86 along b and 3.97 along c, with a mean of 3.91. Well below the gap and above the vibrations, the mean gives a refractive index of 1.978, and the birefringence is 0.027.", "Born charges in e, as means over directions: Gd +4.03, Al +2.99, O1 −2.34 (principal values −2.58, −2.36 and −2.08), O2 −2.34.", "Static permittivity, with the ions free and the cell held: 18.9 along a, 18.2 along b and 19.1 along c, with a mean of 18.7. Of the 14.8 that the ions add to the mean, 3.23 comes from the vibration at 205 cm⁻¹ (kinetic energy 51% O, 31% Gd and 18% Al), 3.19 from that at 200 cm⁻¹ (54% O, 30% Gd and 16% Al) and 3.06 from that at 206 cm⁻¹ (49% O, 34% Gd and 18% Al). The lowest vibration that adds 0.1 or more is at 128 cm⁻¹ (93% Gd), and adds 0.11. The polar vibrations' mean frequency, weighted by what each adds and taken over inverse squares, is 231 cm⁻¹.", "Optical vibrations at Γ, without the longitudinal shift, run from 96 to 747 cm⁻¹, and number 57. The lowest one's kinetic energy is 96% Gd, and the highest one's 100% O. With the field that a long polar wave brings, the highest frequency in any direction is 748 cm⁻¹, and that vibration's kinetic energy is 65% O and 33% Al."]}, "run_times": {"this_calculation": ["Our DFT code, HSE06 DFPT Γ-point phonons with their ground state (20 atoms, 24 k-points, spin-polarised): 23 min on 32 vCPUs (AMD EPYC).", "Our DFT code, HSE06 single point (20 atoms, 18 k-points, spin-polarised): 80 s on 16 vCPUs (Intel Xeon).", "Our DFT code, HSE06 DFPT permittivity and Born charges with their ground state (20 atoms, 18 k-points, spin-polarised): 5.8 min on 16 vCPUs (AMD EPYC).", "Together these used 14 vCPU-hours."]}}